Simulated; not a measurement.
{"formula": "Sc2Co4Ga3", "space_group": "Cmce", "property": "Bader charges", "method": {"name": "r²SCAN, with Bader's analysis of the density", "program": "our DFT code", "known_error": "In our tests on over 100 crystals, our DFT code's and VASP's mean charges of an element differed by 0.01 e in the median, and by about 0.3 e at most, in perchlorates, where our DFT code's match a calculation with all the electrons."}, "notes": ["Sites are numbered by element in the order of the structure's list, and are given only where an element's atoms differ by 0.05 e or more.", "A Bader charge is not an oxidation state: in a salt it's usually smaller, and in an alloy it also counts how the atoms share the space.", "Our own script averages the atoms' charges, and gives any maximum of the density on a bond between two like atoms of a non-metal or metalloid to those atoms.", "Electrons between the atoms, as in an electride, count as an atom's unless the density has a maximum there.", "The remaining notes are on the crystal's structure and ground state.", "r²SCAN puts the magnetic metals Cr, Fe and Co too low in energy beside many of their compounds, so one that has been made can seem unstable, most of all where that element is among its competing phases.", "r²SCAN can give a metal moments that are too large, or that the real one lacks, and can choose the wrong order."], "caution": "The crystal's structure or ground state is in some doubt; see the notes after the results.", "values": {"mean_charges_e": {"Sc": 1.54, "Co": -0.58, "Ga": -0.25}, "charges_of_unlike_sites_e": {"Ga1": -0.41, "Ga2": -0.17}, "mean_basin_volumes_Å3": {"Sc": 11.2, "Co": 15.0, "Ga": 15.7}}, "structure": {"cell": {"a": 5.118, "b": 14.743, "c": 6.872}, "sites": [["Sc", "8f", 0, 0.0984, 0.4079], ["Co", "8e", 0.25, 0.4209, 0.25], ["Co", "8f", 0, 0.167, -0.0036], ["Ga", "4a", 0, 0, 0], ["Ga", "8e", 0.25, 0.2534, 0.25]], "relaxed_in": "r²SCAN", "starting_structure": "a calculated one from the Alexandria database"}, "ground_state": {"method": "r²SCAN", "program": "our DFT code", "energy_above_hull_meV_per_atom": 80, "magnetic_order": "antiferromagnetic", "kind_of_order_is_decided_in_this_method": false}, "notes_on_the_results": {"notes": ["The remaining notes are on the crystal's structure and ground state.", "The magnetic order is undecided, since the lowest states are too close to rank with confidence.", "In its magnetic order, a distortion strains the crystal by up to 0.3%, which is averaged out in the structure that is given."]}, "run_times": {"this_property": ["Our DFT code, r²SCAN single point with Bader charges (36 atoms, 180 k-points, spin-polarised): 4.8 min on 16 vCPUs (Intel Xeon)."]}}